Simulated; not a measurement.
{"formula": "LaNb7O12", "space_group": "P2_1/c", "property": "point defect", "of": {"defect": "N on O's site", "site": ["O", "2c", 0, 0, 0.5]}, "method": {"name": "HSE06 supercell at one k-point, with the atoms held where r²SCAN left them after a search in PBEsol, and corrected for its size", "program": "VASP 6.6.1, with our DFT code for the band gap and the permittivities, and pydefect 0.10.1 for the correction", "known_error": "Only two deep acceptors' levels were checked, which were 0.06 and 0.13 eV deeper than measured."}, "notes": ["Only the nearest neighbours are listed, so longer bonds may be left out."], "caution": "Some of these results are doubtful; see the notes after them.", "structure": {"cell": {"a": 10.797, "b": 9.226, "c": 10.341, "beta": 104.35}, "sites": [["La", "4e", 0.3335, 0.017, 0.0508], ["Nb", "4e", -0.0001, 0.1146, 0.8398], ["Nb", "4e", 0.1489, 0.6273, 0.9613], ["Nb", "4e", 0.1553, 0.1254, 0.6176], ["Nb", "4e", 0.2799, 0.1159, 0.4075], ["Nb", "4e", 0.2824, 0.6235, 0.2324], ["Nb", "4e", 0.4118, 0.6343, 0.0319], ["Nb", "4e", 0.419, 0.1192, 0.6846], ["O", "2a", 0, 0, 0], ["O", "2c", 0, 0, 0.5], ["O", "4e", 0.0043, 0.2323, 0.6839], ["O", "4e", 0.1363, 0.741, 0.621], ["O", "4e", 0.1388, 0.5056, 0.7839], ["O", "4e", 0.1508, 0.0089, 0.7937], ["O", "4e", 0.1508, 0.236, 0.9541], ["O", "4e", 0.2809, 0.7291, 0.4208], ["O", "4e", 0.2912, 0.2313, 0.2206], ["O", "4e", 0.4139, 0.7304, 0.6873], ["O", "4e", 0.4238, 0.2491, 0.0186], ["O", "4e", 0.4292, 0.502, 0.3562], ["O", "4e", 0.4309, 0.5007, 0.8621]], "relaxed_in": "r²SCAN", "starting_structure": "a calculated one from the Materials Project"}, "values": {"host_band_gap_eV": 1.21, "stable_charges": [0, -1], "further_charges_may_be_stable": true, "transition_levels": [{"charges": "0/-1", "above_valence_band_eV": null, "below_conduction_band_eV": null}]}, "ground_state": {"method": "r²SCAN", "program": "our DFT code", "energy_above_hull_meV_per_atom": 0, "magnetic_order": "none"}, "notes_on_the_results": {"notes": ["Charges from +1 to −1 were calculated, in a supercell of 80 atoms whose images lie 9.2 Å apart. There, at one mean-value k-point, away from Γ, VASP relaxed nine defect structures with PBEsol, and then, with r²SCAN, the best at each charge that the defect held. A relaxation stops, often at its first step in the second functional, once it is predicted to gain under 4 meV more in the first or 8 meV in the second, and that gain is counted. One that runs out of steps may have up to 50 meV left. The size correction (after Kumagai and Oba) uses a static permittivity of 24 to 39 by axis. Of three sites it is on the one that is lowest at a charge of −1, by 0.37 and 0.85 eV in PBEsol. Its other charges were started only there, and on another site its levels may differ. Of the 13 sites that O has, only three were calculated.", "VASP then ran HSE06 on three of the defect's structures and on the perfect cell, with the atoms held. Those are the states that were stable in r²SCAN or might become so, and the hybrid hasn't tested any other charge. The valence-band top is the perfect cell's highest level, moved by r²SCAN's step from its k-point to the true top, and the gap of 1.2 eV is HSE06's by our DFT code.", "A carrier that is widely spread in r²SCAN isn't shown to be localised in the hybrid. In so small a cell its exchange with itself and the size correction then make its level too deep, so that isn't settled. In our tests such acceptors came out 0.15 to 0.35 eV deeper than measured.", "A charge of +1 isn't counted, since its last carriers may belong to the host, and stay near the defect only in so small a cell. But it may be a real state of the defect.", "As the Fermi level rises through the gap, the defect's charge seems to go from +1 to 0, then −1. (+1/0) isn't settled, and came out 0.26 eV above the valence-band top and 0.94 eV below the conduction-band bottom. (0/−1) isn't settled, and came out 0.39 eV above the valence-band top and 0.82 eV below the conduction-band bottom.", "Counting from the valence-band top, the study from r²SCAN's energies, in the same gap, has (0/−1) not settled.", "At a charge of −1, it has 4 Nb at 2.08 to 2.11 Å, where O had 4 Nb at 2.11 to 2.15 Å. At a charge of 0, with one unpaired electron, it has 4 Nb at 2.07 to 2.11 Å, where O had 4 Nb at 2.11 to 2.15 Å. At a charge of +1, it has 4 Nb at 2.06 to 2.12 Å, where O had 4 Nb at 2.11 to 2.15 Å.", "Not every starting structure settled in the search for a distortion that traps a hole at a charge of −1, so a lower state at a charge of 0 may have been missed.", "The remaining notes are on the crystal's structure and ground state.", "At its size, the gap in r²SCAN is typically 20 to 40% too narrow, by our tests, and can be under half the real one."]}, "run_times": {"this_property": ["Our DFT code, r²SCAN single point (80 atoms, 12 k-points): 94 s on 4 vCPUs (Intel Xeon Platinum 8488C).", "Our DFT code, HSE06 single point (80 atoms, 6 k-points): 5.6 min on 32 vCPUs (AMD EPYC).", "Our DFT code, r²SCAN single point with band energies (80 atoms, 24 k-points, bands at 4 k-points): 76 s on 4 vCPUs (Intel Xeon 6975P-C).", "Our DFT code, r²SCAN DFPT Γ-point phonons, permittivity and Born charges with their ground state (80 atoms, 36 k-points, further k-points of its own for the field's response): 46 s on one H100 GPU.", "pydefect, finite-size charge corrections, 11 runs: 2 to 3 s each on 4 vCPUs, summing to 26 s.", "Its runs, timed or not, include those on the perfect crystal, and the semilocal search for the defect's structures."]}}